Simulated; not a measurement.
{"formula": "RbCu2P2S6", "space_group": "P-1", "property": "magnetic ground state among collinear orders", "method": {"name": "r²SCAN+rVV10", "program": "dft", "known_error": "On insulators without a U in our tests, it told rightly whether a magnet has a net moment or is an antiferromagnet in 124 of 135, missed measured ordered moments by 0.4 μB on average, and gave an order to 9 of 22 that really have none. Its competing phases and elements may have used any of our builds. Put on one zero, their energies agreed within 0.13 meV per atom in nine of ten, but about one magnetic run in fifty ended in another state."}, "notes": ["The moments are spins alone, and a site's is that within a sphere whose radius is about 0.4 of its atom's shortest bond.", "A label such as S3 counts that element's sites, in the structure's order."], "caution": "Some of these results are doubtful; see the notes after them.", "values": {"magnetic_order": "antiferromagnetic", "kind_of_order_is_decided_in_this_method": true, "net_moment_μB_per_formula_unit": 0.0, "site_moments_μB": {"Cu": [0.18, -0.18], "S3": [0.07, -0.07]}, "list_of_orders": [{"order": "the ground state's order (spins opposed in none of the Cu–Cu pairs at 3.31 Å, none at 4.01 Å, all at 5.17 Å and 1/3 at 6.82 Å)", "energy_meV_per_magnetic_atom": -9.7}, {"order": "spins opposed in none of the Cu–Cu pairs at 3.31 Å, none at 4.01 Å, all at 5.17 Å and none at 6.82 Å", "energy_meV_per_magnetic_atom": -9.3}, {"order": "spins opposed in none of the Cu–Cu pairs at 3.31 Å, all at 4.01 Å, all at 5.17 Å and all at 6.82 Å", "energy_meV_per_magnetic_atom": -6.7}, {"order": "spins opposed in none of the Cu–Cu pairs at 3.31 Å, all at 4.01 Å, all at 5.17 Å and 2/3 at 6.82 Å", "energy_meV_per_magnetic_atom": -6.6}, {"order": "spins opposed in all of the Cu–Cu pairs at 3.31 Å, all at 4.01 Å, none at 5.17 Å and none at 6.82 Å", "energy_meV_per_magnetic_atom": -0.9}, {"order": "parallel spins", "energy_meV_per_magnetic_atom": 0}]}, "structure": {"cell": {"a": 6.253, "b": 6.764, "c": 7.877, "alpha": 74.46, "beta": 66.03, "gamma": 63.06}, "sites": [["Rb", "1a", 0, 0, 0], ["Cu", "2i", 0.2897, 0.2131, 0.4153], ["P", "2i", 0.3607, 0.6476, 0.4442], ["S", "2i", 0.0421, 0.7555, 0.6629], ["S", "2i", 0.3328, 0.5418, 0.2425], ["S", "2i", 0.4378, 0.1471, 0.6594]], "relaxed_in": "r²SCAN+rVV10", "starting_structure": "a calculated one from the Alexandria database"}, "ground_state": {"method": "r²SCAN+rVV10", "program": "dft", "energy_above_hull_meV_per_atom": 88}, "notes_on_the_results": {"notes": ["By their coarse meshes of k-points, the list's energies can be several meV off.", "Spins are parallel out to 4.01 Å, and opposed in all of the Cu–Cu pairs at 5.17 Å and in all at 6.22 Å. The spins form alternating (110) layers, 5.1 Å apart. DFT often gives a metal weak moments that the real one lacks, so this one's may not be real.", "This is the lowest state found from 17 collinear starts. The list's distances and energies, per Cu, are from rougher runs with fewer k-points, on the structure relaxed from parallel spins. With the full k-points, and relaxed only where that promised a gain, this state lies 8.7 meV per Cu below parallel spins. Relaxing this order promised next to no gain, so its structure is the one to which the parallel start relaxed. The list leaves out further states, from −0.6 up.", "In r²SCAN+rVV10, a gap as narrow as this crystal's is often half the real one, or less."]}}